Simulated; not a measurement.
{"material": "amorphous SiO₂/largely crystalline HfO₂ with an oxide layer of 50% B and 50% Ce", "family": "dipole layers between amorphous silica and largely crystalline hafnia", "design": {"dopant": "B", "codopant": "Ce", "share": 50}, "added_cations_1e14_per_cm2": {"B": 3.63, "Ce": 3.63}, "method": "Learned potentials made this structure. NEP89 quenched the two films, and PET-MAD relaxed them, and then, with every mass set to 25 u, melted the middle of the stack at 5000 K, held it at 3200 K for 4.5 ps, cooled it to 1400 K in 9 ps and then to 100 K, and relaxed it. r²SCAN at 500 eV (PAW, Γ point, dipole correction) then relaxed it for up to 12 steps, towards 0.12 eV/Å. Atoms tagged 0 stayed where the potentials put them, and those tagged 2 moved as one body. The undoped stacks' and crystalline oxides' values were calculated beforehand in the DFT code, with the same PAW files. A threshold shift is the vacuum step of a blank, which is the same stack with a layer of HfO₂, less this stack's.", "check_against_measurements": "This method missed its check: for six elements, differences between mean shifts were 0.32 V off, where 0.25 was allowed and predicting no change gives 0.44. That supports a large change's direction, and not its size. The other quantities are unchecked. No measured shift was compared for B. No measured shift was compared for Ce.", "limits": "There is no silicon channel, gate metal or fixed charge, and the layer was put at the interface by hand. The potentials have no explicit long-range electrostatics. PET-MAD's energies favour large dipoles more than r²SCAN's do, so it probably exaggerates differences between layers. The slab's free faces can set its gap. The melt's height is fixed by an assumed volume for each oxide, which the added thickness mostly repeats.", "note": "This is one small glass. Its step scatters from glass to glass by 0.6 to 1.2 V, depending on the layer, so only the mean of many is a prediction. A state's shares are as the DFT code divides it among the atoms, and another division would give other shares.", "zero_of_the_shifts": "The blank only adds HfO₂ to HfO₂, which should shift nothing, yet its vacuum step lies 0.26 ± 0.05 V from that of the stack with no layer, for an unknown cause. So the zero of these shifts is unsure by about that much, and those from the blank were mostly more negative than the measured ones.", "threshold_shift_of_all_cells_V": {"mean": -0.518, "standard_error": 0.064, "cells": 124, "mean_from_the_stack_with_no_layer": -0.257}, "r2SCAN": {"vacuum_step_hafnia_less_silica_eV": -1.256, "slab_gap_eV": 1.44, "highest_filled_state_shares": {"O": 0.95, "Si": 0.0, "Hf": 0.05, "B": 0.0, "Ce": 0.0}, "lowest_empty_state_shares": {"O": 0.05, "Si": 0.0, "Hf": 0.0, "B": 0.0, "Ce": 0.94}, "threshold_shift_V": 0.258, "largest_force_left_eV_per_angstrom": 0.047, "dopants": {"B": {"effective_coordination_number": 2.96, "oxygen_bond_angstrom": 1.372, "share_of_its_oxygens_on_Si": 0.27, "share_of_its_oxygens_on_Hf": 0.36}, "Ce": {"effective_coordination_number": 4.43, "oxygen_bond_angstrom": 2.165, "share_of_its_oxygens_on_Si": 0.53, "share_of_its_oxygens_on_Hf": 0.32}}, "Si_O_Si_bridges": 41, "oxygens_on_one_Si": 14, "O_O_bonds": 0}, "structure_from_the_learned_potentials": {"cell_angstrom": [10.5, 10.5, 29.0], "elements": "O O Si Si Si Si O Si O O O Si O O O O O O O O Si Si Si Si O O O O O O O Si O O O O O O Si O Si O O O Si Si Si Si O O Si Si Si O O O Si O O O O O O Si Si Si O O O O O O Hf O O O Hf O Hf O O Hf Hf O Hf O O O O Hf O Hf Hf O O O O O O O O O O O O O O O O Hf O O Hf Hf O Hf O O O O Hf Hf Hf O Hf Hf Hf Hf O O O O O O Hf O O O O Hf Hf O O Hf B B O O Ce O O O O B O O Ce B Ce O O O Ce O O O", "tags": "0100001111100111010100100100001000100110110110111110111110110001001100001121112222212221222111221122212121111112122221121212122112112221121121211111111111111111111111", "positions_angstrom": [[1.488, 1.186, 6.935], [3.507, 1.431, 9.85], [5.208, 3.607, 6.279], [2.001, 6.512, 8.5], [0.108, 1.765, 7.629], [2.524, 10.424, 6.709], [0.242, 4.652, 11.561], [8.507, 1.248, 12.157], [2.819, 3.334, 11.453], [3.432, 8.973, 12.704], [7.513, 2.534, 12.228], [10.142, 4.735, 7.929], [2.964, 9.984, 8.228], [10.045, 9.259, 10.152], [4.648, 9.702, 10.297], [7.984, 0.29, 13.428], [0.076, 7.246, 5.135], [7.575, 5.967, 18.11], [6.92, 10.474, 6.147], [6.031, 9.403, 12.486], [5.449, 0.636, 6.481], [6.545, 5.991, 6.42], [3.926, 7.208, 16.805], [3.738, 6.014, 6.144], [5.057, 3.62, 7.895], [6.578, 3.8, 9.982], [7.717, 6.801, 5.664], [5.443, 2.107, 5.802], [2.614, 6.814, 5.311], [1.752, 9.341, 5.777], [2.494, 6.998, 9.945], [5.653, 4.68, 8.958], [9.348, 0.839, 7.12], [1.266, 7.563, 7.503], [8.513, 8.474, 12.162], [9.539, 5.99, 7.108], [3.376, 6.123, 7.729], [4.924, 7.391, 11.197], [9.5, 5.187, 10.712], [9.103, 8.836, 6.25], [4.707, 8.909, 11.707], [10.268, 1.157, 9.169], [10.342, 3.314, 7.149], [10.022, 1.567, 12.579], [7.0, 3.936, 11.525], [9.23, 7.217, 6.064], [3.228, 1.783, 11.405], [7.468, 9.197, 13.142], [3.048, 6.009, 12.26], [9.267, 4.438, 9.271], [0.915, 1.046, 13.301], [4.172, 0.146, 9.106], [3.736, 6.366, 10.83], [8.174, 5.006, 11.643], [9.569, 6.765, 10.373], [0.573, 7.864, 12.208], [9.807, 8.089, 11.251], [7.96, 9.428, 8.344], [1.976, 0.983, 12.094], [8.256, 0.555, 10.712], [6.523, 4.466, 5.853], [3.907, 4.44, 5.716], [3.986, 0.092, 5.961], [9.128, 10.397, 9.484], [1.427, 7.761, 5.887], [8.323, 10.082, 6.918], [5.746, 4.302, 12.474], [4.386, 3.277, 17.983], [5.176, 6.732, 5.953], [1.083, 5.178, 8.54], [6.45, 5.825, 8.071], [5.37, 0.556, 8.1], [7.812, 1.742, 19.611], [7.778, 8.505, 18.123], [7.548, 4.168, 22.042], [1.482, 3.201, 16.634], [4.076, 7.022, 19.801], [2.354, 8.087, 20.09], [7.549, 7.949, 23.421], [0.554, 6.702, 21.84], [4.049, 4.174, 22.052], [5.799, 5.284, 22.326], [4.047, 7.952, 23.427], [4.012, 4.07, 14.0], [5.799, 0.04, 22.334], [0.549, 4.173, 22.052], [9.298, 1.403, 23.814], [5.465, 7.045, 16.218], [2.298, 1.408, 23.822], [4.048, 2.704, 23.445], [5.799, 1.405, 23.812], [0.667, 6.886, 19.737], [7.545, 7.228, 19.765], [4.133, 1.694, 15.547], [2.299, 9.1, 23.858], [2.298, 3.852, 23.865], [10.152, 7.198, 15.118], [9.367, 5.318, 16.281], [9.295, 3.848, 23.863], [0.551, 9.427, 22.042], [4.041, 1.454, 21.859], [4.528, 1.454, 12.321], [2.297, 6.657, 23.805], [9.391, 8.123, 20.037], [7.547, 1.45, 21.857], [7.334, 3.406, 18.441], [2.853, 7.392, 15.655], [5.643, 5.453, 19.995], [9.254, 5.582, 20.097], [8.566, 0.768, 15.972], [0.655, 0.357, 18.221], [4.037, 6.703, 21.841], [9.522, 9.556, 18.527], [0.55, 7.95, 23.426], [5.801, 9.096, 23.853], [2.299, 0.046, 22.339], [7.549, 9.423, 22.035], [0.629, 5.381, 18.269], [3.53, 0.303, 17.729], [4.047, 9.427, 22.042], [2.275, 9.601, 18.641], [0.548, 2.703, 23.446], [5.018, 1.421, 17.485], [9.3, 6.653, 23.794], [0.695, 1.61, 19.795], [9.299, 5.284, 22.326], [2.298, 5.29, 22.33], [5.845, 4.679, 18.111], [6.028, 1.059, 19.23], [5.802, 3.85, 23.864], [5.772, 8.053, 20.047], [2.165, 0.216, 20.275], [5.797, 6.656, 23.792], [0.55, 1.455, 21.859], [7.548, 2.701, 23.442], [2.416, 5.555, 20.092], [9.303, 0.355, 20.222], [9.297, 9.093, 23.852], [0.654, 8.283, 18.206], [9.206, 4.608, 18.314], [9.3, 0.04, 22.335], [5.394, 6.025, 14.079], [7.547, 6.696, 21.838], [2.357, 4.227, 18.179], [5.619, 5.891, 15.415], [10.29, 5.846, 15.367], [7.363, 8.548, 14.587], [2.048, 2.94, 19.52], [5.349, 2.115, 14.142], [1.333, 2.282, 14.365], [0.812, 10.158, 14.085], [3.855, 5.825, 17.798], [9.637, 2.903, 19.339], [4.96, 4.871, 13.46], [6.628, 1.284, 15.999], [8.428, 0.811, 17.927], [1.796, 8.195, 13.853], [0.774, 2.566, 15.669], [1.812, 4.36, 12.967], [6.006, 4.756, 16.027], [3.844, 8.256, 18.017], [9.318, 9.493, 16.363], [8.242, 7.53, 16.219], [9.967, 2.144, 15.809], [0.746, 5.172, 14.683], [4.497, 5.241, 9.949]]}, "structure_after_r2SCAN": {"cell_angstrom": [10.5, 10.5, 29.0], "elements": "O O Si Si Si Si O Si O O O Si O O O O O O O O Si Si Si Si O O O O O O O Si O O O O O O Si O Si O O O Si Si Si Si O O Si Si Si O O O Si O O O O O O Si Si Si O O O O O O Hf O O O Hf O Hf O O Hf Hf O Hf O O O O Hf O Hf Hf O O O O O O O O O O O O O O O O Hf O O Hf Hf O Hf O O O O Hf Hf Hf O Hf Hf Hf Hf O O O O O O Hf O O O O Hf Hf O O Hf B B O O Ce O O O O B O O Ce B Ce O O O Ce O O O", "tags": "0100001111100111010100100100001000100110110110111110111110110001001100001121112222212221222111221122212121111112122221121212122112112221121121211111111111111111111111", "positions_angstrom": [[1.488, 1.186, 6.935], [3.508, 1.461, 9.762], [5.208, 3.607, 6.279], [2.001, 6.512, 8.5], [0.108, 1.765, 7.629], [2.524, 10.424, 6.709], [0.234, 4.636, 11.534], [8.556, 1.223, 12.095], [2.99, 3.441, 11.304], [3.433, 9.037, 12.66], [7.576, 2.514, 12.179], [10.142, 4.735, 7.929], [2.964, 9.984, 8.228], [10.094, 9.248, 10.056], [4.668, 9.72, 10.285], [8.061, 0.239, 13.353], [0.076, 7.246, 5.135], [7.794, 5.858, 17.877], [6.92, 10.474, 6.147], [6.036, 9.466, 12.464], [5.449, 0.636, 6.481], [6.545, 5.991, 6.42], [4.136, 7.168, 16.638], [3.738, 6.014, 6.144], [5.057, 3.62, 7.895], [6.59, 3.772, 9.947], [7.717, 6.801, 5.664], [5.443, 2.107, 5.802], [2.614, 6.814, 5.311], [1.752, 9.341, 5.777], [2.509, 7.015, 9.935], [5.653, 4.68, 8.958], [9.348, 0.839, 7.12], [1.266, 7.563, 7.503], [8.476, 8.465, 11.98], [9.539, 5.99, 7.108], [3.376, 6.123, 7.729], [4.94, 7.421, 11.201], [9.507, 5.177, 10.682], [9.103, 8.836, 6.25], [4.716, 8.942, 11.693], [10.28, 1.17, 9.162], [10.342, 3.314, 7.149], [10.06, 1.559, 12.517], [7.033, 3.905, 11.479], [9.23, 7.217, 6.064], [3.299, 1.871, 11.299], [7.496, 9.173, 13.027], [3.053, 6.046, 12.254], [9.26, 4.41, 9.257], [0.968, 1.047, 13.215], [4.172, 0.146, 9.106], [3.749, 6.398, 10.828], [8.173, 5.01, 11.61], [9.588, 6.741, 10.29], [0.549, 7.861, 12.14], [9.821, 8.08, 11.144], [7.96, 9.428, 8.344], [2.013, 1.151, 12.003], [8.276, 0.533, 10.666], [6.523, 4.466, 5.853], [3.907, 4.44, 5.716], [3.986, 0.092, 5.961], [9.149, 10.392, 9.433], [1.427, 7.761, 5.887], [8.323, 10.082, 6.918], [5.78, 4.216, 12.435], [4.585, 3.215, 17.79], [5.176, 6.732, 5.953], [1.083, 5.178, 8.54], [6.45, 5.825, 8.071], [5.37, 0.556, 8.1], [7.998, 1.642, 19.412], [7.951, 8.391, 17.923], [7.757, 4.021, 21.804], [1.567, 3.124, 16.553], [4.293, 6.934, 19.593], [2.541, 7.962, 19.846], [7.758, 7.802, 23.183], [0.762, 6.556, 21.602], [4.257, 4.027, 21.814], [6.008, 5.138, 22.087], [4.256, 7.805, 23.189], [4.034, 4.028, 13.933], [6.008, -0.106, 22.096], [0.757, 4.026, 21.813], [9.507, 1.256, 23.576], [5.676, 6.992, 16.054], [2.506, 1.261, 23.583], [4.257, 2.557, 23.207], [6.008, 1.258, 23.573], [0.856, 6.789, 19.505], [7.739, 7.093, 19.557], [4.239, 1.674, 15.413], [2.508, 8.953, 23.62], [2.507, 3.706, 23.626], [10.312, 7.188, 14.945], [9.576, 5.278, 16.072], [9.504, 3.702, 23.625], [0.76, 9.28, 21.803], [4.25, 1.308, 21.62], [4.583, 1.472, 12.2], [2.506, 6.511, 23.567], [9.592, 8.0, 19.802], [7.756, 1.304, 21.618], [7.521, 3.301, 18.223], [3.039, 7.406, 15.529], [5.876, 5.362, 19.754], [9.439, 5.445, 19.87], [8.675, 0.699, 15.795], [0.832, 0.253, 17.975], [4.245, 6.556, 21.603], [9.709, 9.455, 18.302], [0.759, 7.803, 23.188], [6.009, 8.949, 23.615], [2.507, -0.101, 22.101], [7.757, 9.276, 21.797], [0.82, 5.294, 18.073], [3.702, 0.199, 17.498], [4.256, 9.28, 21.803], [2.452, 9.49, 18.404], [0.757, 2.556, 23.208], [5.18, 1.335, 17.334], [9.508, 6.506, 23.555], [0.892, 1.493, 19.564], [9.507, 5.137, 22.087], [2.507, 5.143, 22.092], [6.067, 4.594, 17.88], [6.197, 0.984, 19.067], [6.01, 3.703, 23.626], [5.989, 7.952, 19.854], [2.352, 0.087, 20.029], [6.006, 6.509, 23.554], [0.759, 1.308, 21.621], [7.757, 2.554, 23.204], [2.641, 5.425, 19.853], [9.505, 0.233, 19.987], [9.506, 8.947, 23.613], [0.827, 8.173, 17.955], [9.422, 4.48, 18.095], [9.509, -0.107, 22.096], [5.386, 6.007, 13.934], [7.756, 6.55, 21.599], [2.567, 4.143, 18.04], [5.774, 5.854, 15.221], [10.515, 5.852, 15.228], [7.423, 8.442, 14.43], [2.26, 2.82, 19.34], [5.439, 2.092, 14.019], [1.374, 2.262, 14.294], [0.886, 10.143, 13.95], [4.068, 5.767, 17.586], [9.829, 2.78, 19.119], [4.967, 4.819, 13.373], [6.733, 1.212, 15.838], [8.562, 0.683, 17.739], [1.832, 8.116, 13.77], [0.837, 2.524, 15.598], [1.877, 4.281, 12.865], [6.238, 4.717, 15.773], [4.103, 8.209, 17.849], [9.419, 9.418, 16.135], [8.36, 7.434, 16.037], [10.012, 2.149, 15.73], [1.064, 5.255, 14.62], [4.537, 5.281, 9.959]]}, "run_times": ["melt and quench of 2 cells with the learned potential PET-MAD, 64 runs (166 atoms): 3,548 to 6,232 s each on 4 vCPUs (AMD EPYC, Intel Xeon).", "r²SCAN relaxation, 127 runs (166 atoms): 503 to 9,206 s each on 16 vCPUs (AMD EPYC, Intel Xeon).", "HSE06 single point, 4 runs (166 atoms): 653 to 1,732 s each on 16 vCPUs (AMD EPYC, Intel Xeon)."]}